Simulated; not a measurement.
{"film": "amorphous Ga–Zn oxide (Ga:Zn = 1:1)", "defect": "one added O", "series": "Added O atoms in amorphous Ga–Zn oxide (Ga:Zn = 1:1), from site to site", "method": "Plane-wave PAW DFT in our DFT code, at the one k-point (¼, ¼, ¼) and at the film's own fixed lattice. r²SCAN found the structures, with the middle of a smooth cutoff at 330 eV in the searches and then at 540 eV. HSE06, DD-PBE0 and HISS are single points at those structures, at 510 eV. DD-PBE0 has 1/ε∞ = 0.306 of exact exchange, by the film's calculated ε∞, and HISS is a double range-separated hybrid. An even number of electrons was relaxed without spin, and then tested for a lower magnetic state in r²SCAN, but in the hybrids only at a peroxide's saddles with a narrow gap. \"HSE06, relaxed\" is no single point, but has each structure converged again in HSE06. At each charge DFT relaxed starting structures about the site. Where a first round of those gave a form of the wanted sort, with an even number of electrons, a learned potential proposed more. The lowest form of that sort was taken, which needn't be the lowest in the cell. Where hops were searched, it then settled, step by step, into any lower minimum that it reaches with its charge kept, either over less than 0.2 eV or, if that minimum is no hop away, by a way no higher than its lowest hop. The film wasn't annealed about it. At −2 the added O is an oxide ion like the rest, and is taken to be the one that is left over when all O are matched to the perfect film's sites by the least movement. At 0 two O are bonded, as a peroxide. The first starts lay within about 3.5 Å of the chosen O, and were followed wherever they relaxed to. The charge −1, which has one hole within 4.2 Å of the added O, was searched from their forms. A single hole counts as trapped if two atoms have at least 0.45 of its spin in r²SCAN, by Hirshfeld's moments. r²SCAN tends to spread a hole, and to distort the film too little about it. It may find none where a hybrid would, and the hybrids' single points may bind one too weakly. That, or a missed form, would make the correlation energy U too low. So a hole was also relaxed in HSE06 directly, with the metals pushed back from one O near the defect, and the spin set there. It began from r²SCAN's lowest minimum, or from the form with no hole, and r²SCAN's starts may include its result. In \"HSE06, relaxed\", levels and comparisons between sites take the lower of the two forms, unless that hole went over 4.2 Å away. Where it's over 0.1 eV the lower, those comparisons leave out the other methods' values that involve this charge, as a film's means always do. They leave out those values in every method where HSE06's hole didn't stay at the defect, and r²SCAN's lies over 0.2 eV above one that spread or went elsewhere. A formation energy has the Fermi level at the same method's conduction edge, counts O from ½O₂ at rest, and has Kumagai and Oba's correction for a charge's images. A level (q/q′) is the Fermi level at which those charges' lowest forms tie. Unless they say otherwise, levels are counted from the same method's conduction edge in the perfect cell, with its atoms at rest, so a positive one is in the band. The valence edge is that cell's highest filled level, and a level under it means that the holes would rather be in the band. Two charges' forms may lie at different places, and what is calculated from both then includes the energy of that move. The edges are from a 2×2×2 mesh through Γ. Electrons that spread over more than a quarter of the atoms are the band's, and give no value. Atoms' charges and spins, lengths and harmonic wavenumbers are r²SCAN's, the last with all but the defect's own atoms held. A free energy adds the ideal gases, those atoms' modes and an O₂'s spin states, less the chosen O's three modes for each O of the film that those atoms include or replace, and no other change in the film's vibrations or edges. To see whether the glass itself had relaxed, each of r²SCAN's forms was undone and relaxed, which can miss a gain. A form one hop away wasn't, and may include one. It's the end of a hop that was recorded, and others may end lower. In, Ga and Zn count as bonded to O, F or N within 2.65, 2.35 and 2.5 Å, and to Cl within 0.35 more. Two anions are bonded within 2.1 Å, or 2.3 with Cl. A metal's count of O leaves out an added O₂. Its bond to O is broken or made if it passes that length by 0.15 Å on both sides. Coordinates are in Å from the middle of the defect's anions, or from the O that has most of a lone hole, as are a form's distances to the chosen site and to other forms. The film's change leaves out any atom that is added or taken out, with its bonds.", "film's_making": "The film is modelled by 8 cubic, periodic and stoichiometric cells of 162 atoms, with no surface and no hydrogen of their own. A learned potential cooled each from a melt, at 10 K/ps from 1,900 to 700 K, at no pressure. r²SCAN relaxed the cells to zero pressure, though a cube keeps a shear stress of about 1 GPa, and aged them: it put a vacancy (neutral, and +2) or a proton at each O, or a hydride beside each metal atom, relaxed, undid that and relaxed again, and kept any form that was over 0.04 eV lower with no O–O or metal–metal bond. A wider search can still find lower ones. A sputtered or ALD film isn't made so, and its structure may differ.", "known_errors": "At 30 sites of ten such defects in three compositions, r²SCAN's search was repeated with up to twice the starts and other random shakes. Of their 55 forms, 51 kept their energy within 0.05 eV. The other four differed by 0.3 to 0.5 eV (20 to 35% of r²SCAN's mean gap), two each way, so a search can miss a lower form. In cells four times as large, relaxed again in r²SCAN at the lower cutoff and with no new search, 55 formation energies moved by 0.13 eV, and 39 levels by 0.12 (root mean squares; both about 9% of that gap). Those of charged added O, of two holes and of two trapped electrons moved by up to 0.5. At the same structures, 16 r²SCAN levels differed in VASP by 0.04 eV, and 47 formation energies by 0.08 (root mean squares; 3 and 6% of that gap). From each method's conduction edge, 27 two-electron levels of added O, and of N, F or Cl in an O's place, lay on average 0.60 eV higher in r²SCAN than in the RPA with G₀W₀'s edge, and 0.42 higher in HSE06 (20 and 14% of G₀W₀'s gap). DD-PBE0's and HISS's differed from the RPA's by 2 and 4% of it (root mean squares).", "lab_check": "No energy or level of this defect in an amorphous film was compared with a measurement, so those and their trends with composition are unchecked. We found no sound measured energy of a peroxide of In, Ga or Zn. In crystals, the enthalpies of making Li₂O₂, SrO₂ and BaO₂ from their metals' oxides and O₂ were compared with measured ones, at 298 K and with r²SCAN's harmonic modes. HSE06's were too high by 0.29 eV for each added O (a root mean square; 49% of their size), which misses our bar of 0.2 eV, DD-PBE0's by 49%, HISS's by 41% and r²SCAN's by 27%. HSE06's changes between metals were off by 17% of the measured changes, within our bar of 50%. HSE06's gap of amorphous InGaZnO₄ is 21% under measured ones, and DD-PBE0's and HISS's are 8 to 9% over.", "cell": {"atoms": "Ga36 Zn36 O90", "side_Å": 12.64, "film's_density_g/cm³": 5.17}, "site": "cell 4, site 148, an O that was chosen at random, apart from its cell's others, though its defect then led to a lower form of the cell", "cell's_gap_eV": {"r²SCAN": 1.54, "HSE06": 2.77, "DD-PBE0": 4.04, "HISS": 3.68, "HSE06, relaxed": 2.8}, "calculated_static_permittivity_in_the_correction": 10.8, "charges": [{"charge": "0", "starting_structures": "45", "it_is": "a peroxide ion", "bonds": ["O–O at 1.520 Å"], "its_anions": [{"atom": "O", "its_metals_(and_how_many_O_each_has)": "Zn at 1.96 Å (6 O), Zn at 2.07 Å (4 O)", "Bader_charge_e": -0.73}, {"atom": "O", "its_metals_(and_how_many_O_each_has)": "Zn at 2.03 Å (4 O), Zn at 2.16 Å (4 O), Zn at 2.19 Å (5 O), Zn at 2.42 Å (6 O)", "Bader_charge_e": -0.74}], "from_the_chosen_site_Å": 2.86, "film's_change": {"furthest_move": "Zn by 0.65 Å", "move_over_0.5_Å": "1 Zn", "bonds_broken": "1 Zn–O"}, "atoms_within_3.5_Å_xyz": "O 0.24 0.06 -0.72; O -0.24 -0.06 0.72; Zn 0.51 -1.88 -0.69; Zn -1.41 1.77 0.44; Zn -2.02 -1.03 0.58; Zn 1.15 1.89 -1.02; Zn 0.88 -0.63 2.47; O -1.56 -1.91 -1.15; O -2.75 0.51 -0.70; Ga -1.89 -0.34 -2.17; O 2.29 -1.76 0.34; O -0.52 2.83 -0.89; O 2.62 1.61 0.20; O 0.19 2.65 1.66; Ga 3.23 -0.15 0.35; O -0.91 0.84 -3.25", "its_own_atoms'_wavenumbers_cm⁻¹": [788, 511, 425, 299, 261, 199], "formation_energy_eV": {"r²SCAN": 0.72, "HSE06": 0.89, "DD-PBE0": 0.83, "HISS": 0.69, "HSE06, relaxed": 0.87}, "to_add_for_a_free_energy_eV": {"against": "0.2 bar of O₂"}}, {"charge": "−1", "starting_structures": "15, of which 14 spread the hole over many atoms", "its_anions": [{"atom": "O", "its_metals_(and_how_many_O_each_has)": "Zn at 1.98 Å (6 O), Ga at 2.01 Å (5 O), Zn at 2.06 Å (4 O), Zn at 2.19 Å (5 O)", "Bader_charge_e": -1.13, "spin": 0.31}], "atoms_with_at_least_0.1_of_the_hole's_spin": [{"atom": "O", "its_metals_(and_how_many_O_each_has)": "Zn at 1.98 Å (6 O), Ga at 2.01 Å (5 O), Zn at 2.06 Å (4 O), Zn at 2.19 Å (5 O)", "Bader_charge_e": -1.13, "spin": 0.31, "is_the_defect's_own_atom": true}, {"atom": "O", "its_metals_(and_how_many_O_each_has)": "Zn at 1.95 Å (4 O), Zn at 1.98 Å (4 O), Zn at 2.02 Å (6 O), Zn at 2.12 Å (5 O)", "Bader_charge_e": -1.18, "spin": 0.21, "from_the_first_Å": 2.61, "is_the_defect's_own_atom": false}, {"atom": "O", "its_metals_(and_how_many_O_each_has)": "Ga at 1.96 Å (5 O), Zn at 2.00 Å (4 O), Zn at 2.02 Å (5 O), Zn at 2.03 Å (4 O)", "Bader_charge_e": -1.23, "spin": 0.12, "from_the_first_Å": 2.44, "is_the_defect's_own_atom": false}], "from_the_chosen_site_Å": 3.18, "film's_change": {"furthest_move": "Zn by 0.79 Å", "move_over_0.5_Å": "1 Zn", "bonds_broken": "1 Zn–O"}, "atoms_within_3.5_Å_xyz": "O 0.00 0.00 0.00; Zn 0.25 -1.63 1.09; Ga -1.94 -0.28 -0.45; Zn 0.85 1.76 0.65; Zn 0.63 0.82 -1.94; O -1.35 1.10 -1.71; O -0.45 -0.40 2.54; O -1.84 -1.96 0.55; O 0.99 -2.55 -0.63; O 1.82 2.12 -0.96; O -0.79 2.74 0.90; Zn -1.45 1.45 2.25; O 2.06 -0.63 -2.22; O -2.91 0.48 1.04; Ga 2.58 -1.70 -0.78; O 2.31 1.56 1.92; O 2.15 -1.75 1.95; Zn -2.24 -1.22 2.30; Zn -1.54 2.94 -0.88", "formation_energy_eV": {"r²SCAN": -0.6, "HSE06": -0.18, "DD-PBE0": -0.67, "HISS": -0.59, "HSE06, relaxed": -0.33}, "of_which_the_images'_correction_in_r²SCAN_eV": 0.16, "the_hole_as_it_relaxed_in_HSE06_directly,_with_that_method's_lengths_and_spins": {"its_anions": [{"atom": "O", "its_metals_(and_how_many_O_each_has)": "Zn at 2.03 Å (4 O), Zn at 2.06 Å (6 O), Ga at 2.13 Å (5 O), Zn at 2.21 Å (5 O)", "spin": 0.55}], "atoms_with_at_least_0.1_of_the_hole's_spin": [{"atom": "O", "its_metals_(and_how_many_O_each_has)": "Zn at 2.03 Å (4 O), Zn at 2.06 Å (6 O), Ga at 2.13 Å (5 O), Zn at 2.21 Å (5 O)", "spin": 0.55, "is_the_defect's_own_atom": true}, {"atom": "O", "its_metals_(and_how_many_O_each_has)": "Zn at 1.91 Å (4 O), Zn at 1.95 Å (4 O), Zn at 2.04 Å (5 O), Zn at 2.07 Å (4 O)", "spin": 0.14, "from_the_first_Å": 2.59, "is_the_defect's_own_atom": false}], "from_the_chosen_site_Å": 4.25, "from_the_other_charges'_forms_Å": {"0": 2.2, "−2": 4.9}, "film's_change": {"furthest_move": "Zn by 0.63 Å", "move_over_0.5_Å": "1 Zn", "bonds_broken": "1 Zn–O"}, "formation_energy_eV": {"HSE06, relaxed": -0.32}}}, {"charge": "−2", "starting_structures": "40", "it_is": "an oxide ion", "its_anions": [{"atom": "O", "its_metals_(and_how_many_O_each_has)": "Ga at 1.91 Å (4 O), Zn at 1.99 Å (4 O), Zn at 2.00 Å (4 O), Zn at 2.12 Å (4 O)", "Bader_charge_e": -1.29}], "from_the_chosen_site_Å": 5.28, "film's_change": {"furthest_move": "Ga by 0.93 Å", "move_over_0.5_Å": "1 Ga, 1 O and 2 Zn", "bonds_broken": "1 Ga–O and 5 Zn–O", "bonds_made": "2 Zn–O"}, "atoms_within_3.5_Å_xyz": "O 0.00 0.00 0.00; Ga -0.92 -1.50 -0.73; Zn 0.18 1.62 -1.14; Zn 1.94 -0.39 -0.31; Zn -0.13 0.40 2.08; O 0.59 -2.57 -0.85; O -0.58 2.27 1.51; O -1.56 -0.65 -2.29; O -1.40 -1.05 2.34; O 2.20 -1.49 1.28; O -1.78 2.14 -1.24; O 1.19 0.80 -2.70; O 2.89 1.11 0.56; O -3.14 0.74 0.74; O -2.39 -2.29 0.12; Ga -2.28 2.38 0.75; Ga 1.50 -3.07 0.74", "its_own_atoms'_wavenumbers_cm⁻¹": [532, 436, 418], "formation_energy_eV": {"r²SCAN": -2.04, "HSE06": -2.3, "DD-PBE0": -3.33, "HISS": -3.09, "HSE06, relaxed": -2.33}, "of_which_the_images'_correction_in_r²SCAN_eV": 0.42, "to_add_for_a_free_energy_eV": {"against": "0.2 bar of O₂", "100 °C": 0.4}}], "between_the_charges'_forms_in_r²SCAN_Å": {"0 and −1": 1.8, "0 and −2": 6.0, "−1 and −2": 5.9}, "levels_from_the_conduction_edge_eV": {"(0/−2)": {"r²SCAN": -1.38, "HSE06": -1.59, "DD-PBE0": -2.08, "HISS": -1.89, "HSE06, relaxed": -1.6}, "(0/−1)": {"r²SCAN": -1.32, "HSE06": -1.07, "DD-PBE0": -1.5, "HISS": -1.28, "HSE06, relaxed": -1.2}, "(−1/−2)": {"r²SCAN": -1.44, "HSE06": -2.12, "DD-PBE0": -2.67, "HISS": -2.5, "HSE06, relaxed": -2.0}}, "those_levels_over_the_valence_edge_eV": {"(0/−2)": {"r²SCAN": 0.16, "HSE06": 1.18, "DD-PBE0": 1.96, "HISS": 1.79, "HSE06, relaxed": 1.2}, "(0/−1)": {"r²SCAN": 0.22, "HSE06": 1.7, "DD-PBE0": 2.54, "HISS": 2.4, "HSE06, relaxed": 1.6}, "(−1/−2)": {"r²SCAN": 0.09, "HSE06": 0.65, "DD-PBE0": 1.37, "HISS": 1.18, "HSE06, relaxed": 0.79}}, "correlation_energy_U,_the_second_electron's_level_less_the_first's_eV": {"r²SCAN": -0.12, "HSE06": -1.04, "DD-PBE0": -1.17, "HISS": -1.22, "HSE06, relaxed": -0.81}, "stablest_of_these_charges_at_the_conduction_edge,_before_any_hop": {"r²SCAN": "−2", "HSE06": "−2", "DD-PBE0": "−2", "HISS": "−2", "HSE06, relaxed": "−2"}, "those_methods_agree_on_it": true, "notes": ["Adding this defect and undoing it lowered the cell by 0.56 eV in r²SCAN, so the search began again from the lower cell, in which the chosen O may have moved, and all values are counted from that.", "At charge −2, a lower form was kept from the search before that. Its film's change may include the difference between the two cells.", "At charge −1, r²SCAN's search also reached a form that is 0.13 eV lower, but isn't counted, as it spreads its hole over many atoms."], "note_on_the_runs": "A run of rough relaxations has up to four, with the time of all and the steps of the longest.", "run_times": ["rough r²SCAN relaxations of a search, in our DFT code, 106 runs (162 to 163 atoms): 74 to 2,087 s each on 4 vCPUs (AMD EPYC, Intel Xeon).", "relaxations with a learned potential, and not DFT, 6 runs (163 atoms): 5 to 6 s each on one shared H100.", "r²SCAN relaxation and single point, in our DFT code, 6 runs (162 to 163 atoms): 202 to 443 s each on 8 vCPUs (AMD EPYC, Intel Xeon).", "single points in HSE06, DD-PBE0, HISS, with the search for lower states, in our DFT code, 4 runs (162 to 163 atoms): 39 to 148 s each on one H100.", "HSE06 relaxation and single point, in our DFT code, 7 runs (162 to 163 atoms): 21 to 71 s each on one H100.", "r²SCAN force constants by finite differences, in our DFT code, 3 runs (162 to 163 atoms): 159 to 422 s each on 8 vCPUs (AMD EPYC).", "the molecule O₂ in each method, in our DFT code (2 atoms): 79 s on one H200.", "rough r²SCAN relaxations of a search, in our DFT code (162 atoms): 8 s on one H200.", "single points in r²SCAN, HSE06, DD-PBE0, HISS, with the search for lower states, in our DFT code (162 atoms): 117 s on one H100.", "single points in HSE06, with the search for lower states, in our DFT code (162 atoms): 35 s on one H100.", "r²SCAN relaxation and single point, in our DFT code (162 atoms): 13 s on one H200."]}